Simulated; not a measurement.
{"formula": "URu2Si2", "space_group": "I4/mmm", "property": "formation and cohesive energy", "units": {"formation energy": "eV per atom", "cohesive energy": "eV per atom"}, "notes": ["The measured volume is a single paper's, mostly at room temperature, and other papers' can differ from it by 1 or 2%.", "These energies are for 0 K, without zero-point motion, and without spin–orbit coupling unless their method names it.", "The starting structure is a measured one from the Crystallography Open Database, with 5 atoms in the primitive cell.", "Each ground state has the lowest of a few collinear magnetic orders, which needn't be the real crystal's.", "A method without structure_from relaxed the crystal itself. Its time sums all of its runs on this crystal, with any search of magnetic orders. A method with structure_from starts from that ground state, whose runs its time leaves out, and so does one with relaxed_again_from, which then relaxes the crystal by its own method. Runs on elements and free atoms, which many crystals share, are mostly left out too. Machines differ, so like runs' times can differ severalfold. K-points are counted before symmetry."], "calculated": {"the local density approximation": [{"method": "LDA", "program": "our DFT code", "notes": ["Its PAW files were made for PBE, and in tests two programs' LDA formation energies typically differed by 0.01 eV per atom, and by 0.02 in oxides."], "values": {"formation energy": -0.589}, "volume_above_measured_percent": -4.7, "magnetic_order": "antiferromagnetic", "vCPU_hours": 0.78, "longest_run": "Our DFT code, LDA single point (10 atoms, 576 k-points, spin-polarised): 84 s on 4 vCPUs (Intel Xeon)"}], "GGAs": [{"method": "BLYP", "program": "our DFT code", "values": {"formation energy": -0.612}, "volume_above_measured_percent": 6.1, "magnetic_order": "antiferromagnetic", "vCPU_hours": 0.85, "longest_run": "Our DFT code, BLYP single point (10 atoms, 256 k-points, spin-polarised, light settings): 47 s on 4 vCPUs (Intel Xeon)"}, {"method": "PBE", "program": "our DFT code", "values": {"formation energy": -0.667}, "volume_above_measured_percent": 0.7, "magnetic_order": "antiferromagnetic", "vCPU_hours": 0.54, "longest_run": "Our DFT code, PBE relaxation (5 atoms, 512 k-points, spin-polarised, 6 steps): 39 s on 4 vCPUs (AMD EPYC)"}, {"method": "PBEsol", "program": "our DFT code", "values": {"formation energy": -0.629}, "volume_above_measured_percent": -2.7, "magnetic_order": "antiferromagnetic", "vCPU_hours": 0.92, "longest_run": "Our DFT code, PBEsol single point (10 atoms, 576 k-points, spin-polarised): 95 s on 4 vCPUs (Intel Xeon)"}, {"method": "revPBE", "program": "our DFT code", "values": {"formation energy": -0.678}, "volume_above_measured_percent": 2.0, "magnetic_order": "antiferromagnetic", "vCPU_hours": 0.79, "longest_run": "Our DFT code, revPBE relaxation (5 atoms, 512 k-points, spin-polarised, 6 steps): 55 s on 4 vCPUs (Intel Xeon)"}, {"method": "RPBE", "program": "our DFT code", "values": {"formation energy": -0.683}, "volume_above_measured_percent": 2.5, "magnetic_order": "antiferromagnetic", "vCPU_hours": 0.67, "longest_run": "Our DFT code, RPBE relaxation (5 atoms, 512 k-points, spin-polarised, 8 steps): 69 s on 4 vCPUs (Intel Xeon)"}], "GGAs with dispersion forces": [{"method": "BEEF-vdW", "program": "VASP 6.6.1", "values": {"formation energy": -0.738}, "volume_above_measured_percent": 2.0, "magnetic_order": "antiferromagnetic, undecided"}, {"method": "optB86b-vdW", "program": "VASP 6.6.1", "values": {"formation energy": -0.631}, "volume_above_measured_percent": -0.7, "magnetic_order": "antiferromagnetic"}, {"method": "optB88-vdW", "program": "VASP 6.6.1", "values": {"formation energy": -0.625}, "volume_above_measured_percent": 1.3, "magnetic_order": "antiferromagnetic"}, {"method": "PBE+D3", "program": "our DFT code", "values": {"formation energy": -0.668}, "volume_above_measured_percent": -2.4, "magnetic_order": "antiferromagnetic", "vCPU_hours": 0.55, "longest_run": "Our DFT code, PBE+D3 single point (10 atoms, 576 k-points, spin-polarised): 63 s on 4 vCPUs (AMD EPYC)"}, {"method": "rev-vdW-DF2", "program": "VASP 6.6.1", "values": {"formation energy": -0.632}, "volume_above_measured_percent": -0.6, "magnetic_order": "antiferromagnetic"}, {"method": "revPBE+D3", "program": "our DFT code", "values": {"formation energy": -0.683}, "volume_above_measured_percent": -3.8, "magnetic_order": "antiferromagnetic", "vCPU_hours": 0.58, "longest_run": "Our DFT code, revPBE+D3 single point (10 atoms, 576 k-points, spin-polarised): 64 s on 4 vCPUs (AMD EPYC)"}, {"method": "rVV10", "program": "VASP 6.6.1", "values": {"formation energy": -0.662}, "volume_above_measured_percent": 3.1, "magnetic_order": "antiferromagnetic"}, {"method": "vdW-DF2", "program": "VASP 6.6.1", "values": {"formation energy": -0.648}, "volume_above_measured_percent": 9.3, "magnetic_order": "ferromagnetic, undecided"}], "meta-GGAs": [{"method": "LAK", "program": "VASP 6.6.1", "values": {"formation energy": -0.902}, "volume_above_measured_percent": 3.9, "magnetic_order": "antiferromagnetic, undecided", "notes_on_the_results": {"notes": ["Its formation energy is from distorted γ-U (space group Fmmm, antiferromagnetic in LAK, unlike the real metal; LAK puts this form 40 meV per atom lower than α-U), hcp Ru (space group P6_3/mmc) and Si (space group Fd-3m)."]}}, {"method": "MS2", "program": "VASP 6.6.1", "notes": ["In our tests on magnetic metals, MS2's runs in VASP on one structure settled in states up to 0.17 eV per atom apart."], "values": {"formation energy": -0.55}, "volume_above_measured_percent": -1.8, "magnetic_order": "antiferromagnetic"}, {"method": "revTPSS", "program": "VASP 6.6.1", "notes": ["In our tests this functional took one or more elements, which it isn't run on, to energies that seem too low by over 0.1 eV per atom. A compound could do the same."], "values": {"formation energy": -0.702}, "volume_above_measured_percent": -2.2, "magnetic_order": "antiferromagnetic"}, {"method": "r²SCAN", "program": "our DFT code", "values": {"formation energy": -0.828, "cohesive energy": 6.31}, "volume_above_measured_percent": 1.2, "magnetic_order": "ferromagnetic, undecided", "vCPU_hours": 1.7, "longest_run": "Our DFT code, r²SCAN relaxation (20 atoms, 120 k-points, spin-polarised, 4 steps): 85 s on 16 vCPUs (AMD EPYC)"}, {"method": "r²SCAN+D3", "program": "our DFT code", "values": {"formation energy": -0.824}, "volume_above_measured_percent": -0.3, "magnetic_order": "ferromagnetic, undecided", "vCPU_hours": 1.7, "longest_run": "Our DFT code, r²SCAN+D3 relaxation (20 atoms, 120 k-points, spin-polarised, 5 steps): 76 s on 16 vCPUs (AMD EPYC)"}, {"method": "r²SCAN+D4", "program": "our DFT code", "values": {"formation energy": -0.833}, "volume_above_measured_percent": 0.3, "magnetic_order": "ferromagnetic, undecided", "vCPU_hours": 1.9, "longest_run": "Our DFT code, r²SCAN+D4 relaxation (20 atoms, 120 k-points, spin-polarised, 5 steps): 1.9 min on 16 vCPUs (Intel Xeon)"}, {"method": "r²SCAN+rVV10", "program": "our DFT code", "values": {"formation energy": -0.805, "cohesive energy": 6.61}, "volume_above_measured_percent": 0.3, "magnetic_order": "ferromagnetic, undecided", "vCPU_hours": 2.6, "longest_run": "Our DFT code, r²SCAN+rVV10 relaxation (20 atoms, 120 k-points, spin-polarised, 5 steps): 1.9 min on 16 vCPUs (AMD EPYC)"}, {"method": "SCAN", "program": "VASP 6.6.1", "notes": ["In our first four compounds of uranium, SCAN in VASP lay unusually far from r²SCAN, by 0.6 to 0.9 eV per U and 3 to 5% in volume. We haven't checked whether that comes from the functional or from its PAW file, which was made for PBE."], "values": {"formation energy": -0.712}, "volume_above_measured_percent": -0.5, "magnetic_order": "ferromagnetic"}, {"method": "r²SCAN+rVV10, corrected for spin–orbit coupling", "program": "our DFT code", "structure_from": "r²SCAN+rVV10", "spin_orbit_shift_from": {"formation energy": "r²SCAN+rVV10+SOC in our DFT code"}, "values": {"formation energy": -0.814}, "vCPU_hours": 0.23, "longest_run": "Our DFT code, r²SCAN+rVV10+SOC single point with density of states (5 atoms, 243 k-points, 1,944-point k-mesh for the density of states): 52 s on 16 vCPUs (Intel Xeon)"}, {"method": "r²SCAN, corrected for spin–orbit coupling", "program": "our DFT code", "structure_from": "r²SCAN", "spin_orbit_shift_from": {"formation energy": "r²SCAN+SOC in our DFT code"}, "values": {"formation energy": -0.836}, "vCPU_hours": 0.089, "longest_run": "Our DFT code, r²SCAN+SOC single point with density of states (5 atoms, 243 k-points, 1,944-point k-mesh for the density of states): 20 s on 16 vCPUs (AMD EPYC)"}], "hybrid functionals": [{"method": "B3LYP", "program": "our DFT code", "notes": ["Elemental U has several states of the f electrons in B3LYP, and we haven't checked that the lowest is found. So a formation energy is less sure than usual."], "values": {"formation energy": -1.003}, "volume_above_measured_percent": 5.0, "magnetic_order": "ferromagnetic, undecided", "vCPU_hours": 42, "longest_run": "Our DFT code, B3LYP relaxation (20 atoms, 64 k-points, spin-polarised, 6 steps): 39 min on 32 vCPUs (Intel Xeon)"}, {"method": "HSE06", "program": "our DFT code", "notes": ["Elemental U has several states of the f electrons in HSE06, and we haven't checked that the lowest is found. So a formation energy is less sure than usual."], "values": {"formation energy": -1.071}, "volume_above_measured_percent": 0.4, "magnetic_order": "ferromagnetic, undecided", "vCPU_hours": 22, "longest_run": "Our DFT code, HSE06 relaxation (20 atoms, 64 k-points, spin-polarised, 6 steps): 23 min on 32 vCPUs (AMD EPYC)"}, {"method": "HSE06+D3", "program": "our DFT code", "notes": ["Elemental U has several states of the f electrons in HSE06+D3, and we haven't checked that the lowest is found. So a formation energy is less sure than usual."], "values": {"formation energy": -1.028}, "volume_above_measured_percent": -3.6, "magnetic_order": "ferromagnetic, undecided", "vCPU_hours": 30, "longest_run": "Our DFT code, HSE06+D3 relaxation (20 atoms, 64 k-points, spin-polarised, 6 steps): 31 min on 32 vCPUs (Intel Xeon)"}, {"method": "HSEsol", "program": "our DFT code", "notes": ["Elemental U has several states of the f electrons in HSEsol, and we haven't checked that the lowest is found. So a formation energy is less sure than usual."], "values": {"formation energy": -1.023}, "volume_above_measured_percent": -1.7, "magnetic_order": "ferromagnetic, undecided", "vCPU_hours": 36, "longest_run": "Our DFT code, HSEsol relaxation (20 atoms, 64 k-points, spin-polarised, 6 steps): 37 min on 32 vCPUs (AMD EPYC)"}, {"method": "PBE0", "program": "our DFT code", "notes": ["Elemental U has several states of the f electrons in PBE0, and we haven't checked that the lowest is found. So a formation energy is less sure than usual."], "values": {"formation energy": -1.121}, "volume_above_measured_percent": 0.5, "magnetic_order": "ferromagnetic, undecided", "vCPU_hours": 62, "longest_run": "Our DFT code, PBE0 relaxation (20 atoms, 64 k-points, spin-polarised, 5 steps): 63 min on 32 vCPUs (Intel Xeon)"}, {"method": "r²SCAN0", "program": "our DFT code", "notes": ["Elemental U has several states of the f electrons in r²SCAN0, and we haven't checked that the lowest is found. So a formation energy is less sure than usual."], "values": {"formation energy": -1.285}, "volume_above_measured_percent": 0.6, "magnetic_order": "ferromagnetic, undecided", "vCPU_hours": 52, "longest_run": "Our DFT code, r²SCAN0 relaxation (20 atoms, 64 k-points, spin-polarised, 6 steps): 50 min on 32 vCPUs (Intel Xeon)"}, {"method": "r²SCANh", "program": "our DFT code", "notes": ["Elemental U has several states of the f electrons in r²SCANh, and we haven't checked that the lowest is found. So a formation energy is less sure than usual."], "values": {"formation energy": -1.008}, "volume_above_measured_percent": 1.1, "magnetic_order": "ferromagnetic, undecided", "vCPU_hours": 34, "longest_run": "Our DFT code, r²SCANh relaxation (20 atoms, 64 k-points, spin-polarised, 6 steps): 42 min on 32 vCPUs (AMD EPYC)"}, {"method": "HSE06, corrected for spin–orbit coupling", "program": "our DFT code", "structure_from": "HSE06", "spin_orbit_shift_from": {"formation energy": "r²SCAN+SOC in our DFT code"}, "notes": ["Elemental U has several states of the f electrons in HSE06, and we haven't checked that the lowest is found. So a formation energy is less sure than usual."], "values": {"formation energy": -1.079}, "vCPU_hours": 0.12, "longest_run": "Our DFT code, r²SCAN+SOC single point with density of states (5 atoms, 243 k-points, 1,944-point k-mesh for the density of states): 28 s on 16 vCPUs (Intel Xeon)"}]}, "without_a_value": [{"methods": ["AM05 in VASP", "vdW-DF-cx in VASP", "vdW-DF3-opt2 in VASP", "OFR2 in VASP"], "why": "It gave no result. The electrons settled in another state when the bands were calculated."}, {"methods": ["r²SCAN-L in VASP"], "why": "It gave no result. The electrons did not reach self-consistency."}]}